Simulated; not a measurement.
{"formula": "C2H6KO10P2V2", "space_group": "P-1", "property": "magnetic ground state among collinear orders", "method": {"name": "r²SCAN+U+rVV10 (U = 1 eV on V)", "program": "dft", "known_error": "On oxides and halides with a U in our tests, it told rightly whether a magnet has a net moment or is an antiferromagnet in 158 of 184, missed measured ordered moments by 0.3 μB on average, and gave an order to 10 of 11 that really have none. Its competing phases and elements may have used any of our builds. Put on one zero, their energies agreed within 0.13 meV per atom in nine of ten, but about one magnetic run in fifty ended in another state."}, "notes": ["The moments are spins alone, and a site's is that within a sphere whose radius is about 0.4 of its atom's shortest bond.", "A label such as V2 counts that element's sites, in the structure's order.", "A U can give moments to a compound with one d electron that really has none, as it does the metal SrVO₃, and VO₂, whose ions really pair."], "caution": "Some of these results are doubtful; see the notes after them.", "values": {"magnetic_order": "ferromagnetic", "kind_of_order_is_decided_in_this_method": false, "net_moment_μB_per_formula_unit": 1.0, "magnetisation_T": 0.045, "site_moments_μB": {"V2": 0.74, "O9": -0.12}, "list_of_orders": [{"order": "spins opposed in none of the V2–V2 pairs at 4.77 Å, all at 5.35 Å and none at 6.68 Å", "energy_meV_per_magnetic_atom": -0.9}, {"order": "spins opposed in none of the V2–V2 pairs at 4.77 Å, all at 5.35 Å and all at 6.68 Å", "energy_meV_per_magnetic_atom": -0.9}, {"order": "spins opposed in all of the V2–V2 pairs at 4.77 Å, all at 5.35 Å and all at 6.68 Å", "energy_meV_per_magnetic_atom": -0.7}, {"order": "spins opposed in all of the V2–V2 pairs at 4.77 Å, all at 5.35 Å and none at 6.68 Å", "energy_meV_per_magnetic_atom": -0.7}, {"order": "parallel spins", "energy_meV_per_magnetic_atom": 0}]}, "structure": {"cell": {"a": 7.287, "b": 7.936, "c": 9.932, "alpha": 73.68, "beta": 69.79, "gamma": 79.89}, "sites": [["K", "2i", 0.1742, 0.1834, 0.3634], ["V", "2i", 0.1966, 0.7325, 0.2491], ["V", "2i", 0.2468, 0.9853, 0.7315], ["H", "2i", 0.1345, 0.5201, 0.8389], ["H", "2i", 0.2171, 0.4497, 0.9939], ["H", "2i", 0.2765, 0.4951, 0.5739], ["H", "2i", 0.4434, 0.5264, 0.6576], ["H", "2i", 0.4326, 0.1635, 0.9144], ["H", "2i", 0.4538, 0.824, 0.9709], ["C", "2i", 0.0923, 0.4522, 0.956], ["C", "2i", 0.4165, 0.5465, 0.5522], ["P", "2i", 0.0454, 0.2323, 0.9704], ["P", "2i", 0.3976, 0.7797, 0.4769], ["O", "2i", 0.0191, 0.177, 0.6641], ["O", "2i", 0.0009, 0.8681, 0.8678], ["O", "2i", 0.1386, 0.7445, 0.0767], ["O", "2i", 0.204, 0.5251, 0.3251], ["O", "2i", 0.2226, 0.147, 0.8678], ["O", "2i", 0.2263, 0.8647, 0.5856], ["O", "2i", 0.3491, 0.8195, 0.3311], ["O", "2i", 0.4045, 0.1542, 0.5559], ["O", "2i", 0.4177, 0.8552, 0.7858], ["O", "2i", 0.4569, 0.7946, 0.0726]], "relaxed_in": "r²SCAN+U+rVV10 (U = 1 eV on V)", "starting_structure": "a measured one from the Crystallography Open Database"}, "ground_state": {"method": "r²SCAN+U+rVV10", "program": "dft", "energy_above_hull_meV_per_atom": 135}, "notes_on_the_results": {"notes": ["By their coarse meshes of k-points, the list's energies can be several meV off.", "The lowest orders that were compared lie within 1 meV per magnetic atom of each other, so in this method the crystal would order only below about 10 K, if at all, unless other pairs of spins couple more strongly.", "The magnetic order is undecided, since the lowest states are too close to rank with confidence. One of them has opposed spins and no net moment, and the values are for another.", "No state is clearly lower than this one, of those found from 17 collinear starts. The list's distances and energies, per magnetic atom, are from rougher runs with fewer k-points, on the structure relaxed from parallel spins. With the full k-points, and relaxed only where that promised a gain, the best other state lies 0.9 meV per magnetic atom lower. That is so slight that parallel spins are shown by convention. The gap depends on the order: in r²SCAN+U+rVV10 and on the same k-points, another state, with opposed spins and no net moment, has a gap that is 0.12 eV wider. The list leaves out further states, from 0.0 up. The atoms that count as magnetic here are half of the V.", "The electrons with a U may settle in several states, and this is the lowest that a search found in this cell."]}}